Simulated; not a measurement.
{"formula": "Sr2TiO4", "space_group": "I4/mmm", "property": "the optical frequencies, with the atoms that move in each", "method": {"name": "lattice dynamics at Γ, starting from the crystal as relaxed in MS2", "program": "VASP 6.6.1", "run_in": "MS2", "as_run": ["VASP calculated the vibrations at Γ from displacements in MS2, for the relaxed crystal."], "in_general": "The harmonic frequencies at the zone centre of the primitive cell are calculated in the ground state's own method and magnetic order, for a metal or an insulator. They leave out the longitudinal shift, anharmonicity and the rest of the zone, so they can't show that a crystal is stable. Against 15 or more crystals' measurements, r²SCAN's and HSE06's highest frequency was typically 2 or 3% off, more if soft. Our DFT code gives the force constants, or VASP the forces on displaced atoms, from which our own scripts take them. The scripts impose the crystal's symmetry and the acoustic sum rule, and find the modes."}, "notes": ["VASP calculated the vibrations at Γ from displacements in MS2, for the relaxed crystal."], "values": {"lowest_optical_vibration_at_Γ_in_cm⁻¹": 118, "highest_vibration_at_Γ_without_the_longitudinal_shift_in_cm⁻¹": 566}, "structure": {"cell": {"a": 3.885, "c": 12.583}, "sites": [["Sr", "4e", 0, 0, 0.3548], ["Ti", "2a", 0, 0, 0], ["O", "4c", 0, 0.5, 0], ["O", "4e", 0, 0, 0.1579]], "relaxed_in": "MS2", "starting_structure": "a measured one from the Crystallography Open Database"}, "notes_on_the_results": {"notes": ["Optical vibrations at Γ in cm⁻¹, each with the element that has the largest share of its kinetic energy: 118 (×2, 100% Sr), 142 (×2, 76% O), 194 (×2, 83% Ti), 205 (100% Sr), 219 (38% Sr), 242 (×2, 98% O), 278 (×2, 100% O), 309 (100% O), 356 (53% Ti), 486 (93% O), 552 (×2, 100% O), 566 (100% O). In a polar crystal these are the transverse frequencies.", "Each element's frequency in cm⁻¹, if one of its atoms moved in every primitive cell, all in step, with the other atoms held, as a root mean square over sites and directions: Sr 138, Ti 229 and O 368. That leaves out the forces between an atom and its own copies, the nearest 3.9 Å away, so an atom that moved alone could be far faster. The root mean square of all the frequencies at Γ, with the three acoustic ones as zero, is 300 cm⁻¹."]}, "run_times": {"this_calculation": ["VASP, MS2 forces in one displaced cell for Γ phonons, 10 runs (7 atoms, 147 k-points): 33 to 79 s each on 16 vCPUs, summing to 7.8 min."]}}